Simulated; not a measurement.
{"series": "Responses to fields and strains: GaN with 6 X on cation sites and 6 Hf on cation sites, in a cell of 48 formula units, stress-free", "what_changes": "the element X", "about": "These values are gathered from the members' own records, and the series may have further members that aren't given here. A pair of members is compared in the methods that have both. The methods disagree on it if two put it in opposite orders, each by more than any stated margin, and it's otherwise too close to tell if one is within that margin. Signs are counted likewise. A percentage is null where the mean size is within the margin. Agreement between methods doesn't show that they're right.", "quantities": [{"quantity": "the wurtzite phase's static permittivity along c", "methods_and_checks": ["DFT, for one domain at 0 K, from structures that the learned potential PET-MAD proposed. Each functional has its own relaxations. Against measurements, the static permittivity of stress-free cells in r²SCAN+rVV10 had errors of +0 to +1% (2 values) in GaN."], "members": [{"member": "Mg", "r²SCAN+rVV10": 12.23, "r²SCAN": 12.26, "PBEsol": 13.02, "LDA": 12.62, "HSE06": 12.07}, {"member": "Ca", "r²SCAN+rVV10": 12.58, "r²SCAN": 12.68, "PBEsol": 13.4, "LDA": 12.97, "HSE06": 12.35}, {"member": "Zn", "r²SCAN+rVV10": 13.1, "r²SCAN": 13.17, "PBEsol": 13.99, "LDA": 13.48, "HSE06": 13.07}, {"member": "Be", "r²SCAN+rVV10": 13.54, "r²SCAN": 13.57, "PBEsol": 14.45, "LDA": 14.09, "HSE06": 13.53}, {"member": "Sr", "r²SCAN+rVV10": 12.87, "r²SCAN": 13.0, "PBEsol": 13.72, "LDA": 13.26, "HSE06": 12.59}], "agreement": {"margin": 0.05, "all methods": {"on_each_member's_sign": {"agree": 5, "disagree": 0}, "on_each_pair's_order": {"agree": 10, "disagree": 0}}, "r²SCAN against r²SCAN+rVV10": {"on_each_member's_sign": {"agree": 5, "disagree": 0}, "on_each_pair's_order": {"agree": 10, "disagree": 0}, "mean_difference": 0.072, "mean_absolute_difference_as_percent_of_the_mean_size": 0.6, "mean_absolute_difference_in_changes_between_members_as_percent_of_their_mean_size": 8.6}, "PBEsol against r²SCAN+rVV10": {"on_each_member's_sign": {"agree": 5, "disagree": 0}, "on_each_pair's_order": {"agree": 10, "disagree": 0}, "mean_difference": 0.852, "mean_absolute_difference_as_percent_of_the_mean_size": 6.6, "mean_absolute_difference_in_changes_between_members_as_percent_of_their_mean_size": 9.9}, "LDA against r²SCAN+rVV10": {"on_each_member's_sign": {"agree": 5, "disagree": 0}, "on_each_pair's_order": {"agree": 10, "disagree": 0}, "mean_difference": 0.42, "mean_absolute_difference_as_percent_of_the_mean_size": 3.3, "mean_absolute_difference_in_changes_between_members_as_percent_of_their_mean_size": 10.8}, "HSE06 against r²SCAN+rVV10": {"on_each_member's_sign": {"agree": 5, "disagree": 0}, "on_each_pair's_order": {"agree": 10, "disagree": 0}, "mean_difference": -0.142, "mean_absolute_difference_as_percent_of_the_mean_size": 1.1, "mean_absolute_difference_in_changes_between_members_as_percent_of_their_mean_size": 23.6}}}, {"quantity": "the wurtzite phase's e33, in C/m²", "methods_and_checks": ["DFT, for one domain at 0 K, from structures that the learned potential PET-MAD proposed. Each functional has its own relaxations. This quantity wasn't checked against measurements in GaN."], "members": [{"member": "Mg", "r²SCAN+rVV10": 1.53, "r²SCAN": 1.42, "PBEsol": 1.48, "LDA": 1.6, "HSE06": 1.5}, {"member": "Ca", "r²SCAN+rVV10": 1.37, "r²SCAN": 1.27, "PBEsol": 1.33, "LDA": 1.43, "HSE06": 1.31}, {"member": "Zn", "r²SCAN+rVV10": 1.47, "r²SCAN": 1.35, "PBEsol": 1.44, "LDA": 1.56, "HSE06": 1.42}, {"member": "Be", "r²SCAN+rVV10": 1.77, "r²SCAN": 1.66, "PBEsol": 1.83, "LDA": 1.96, "HSE06": 1.8}, {"member": "Sr", "r²SCAN+rVV10": 0.94, "r²SCAN": 0.87, "PBEsol": 0.95, "LDA": 1.01, "HSE06": 0.92}], "agreement": {"margin": 0.015, "all methods": {"on_each_member's_sign": {"agree": 5, "disagree": 0}, "on_each_pair's_order": {"agree": 10, "disagree": 0}}, "r²SCAN against r²SCAN+rVV10": {"on_each_member's_sign": {"agree": 5, "disagree": 0}, "on_each_pair's_order": {"agree": 10, "disagree": 0}, "mean_difference": -0.102, "mean_absolute_difference_as_percent_of_the_mean_size": 7.2, "mean_absolute_difference_in_changes_between_members_as_percent_of_their_mean_size": 6.0}, "PBEsol against r²SCAN+rVV10": {"on_each_member's_sign": {"agree": 5, "disagree": 0}, "on_each_pair's_order": {"agree": 10, "disagree": 0}, "mean_difference": -0.01, "mean_absolute_difference_as_percent_of_the_mean_size": 2.7, "mean_absolute_difference_in_changes_between_members_as_percent_of_their_mean_size": 14.8}, "LDA against r²SCAN+rVV10": {"on_each_member's_sign": {"agree": 5, "disagree": 0}, "on_each_pair's_order": {"agree": 10, "disagree": 0}, "mean_difference": 0.096, "mean_absolute_difference_as_percent_of_the_mean_size": 6.8, "mean_absolute_difference_in_changes_between_members_as_percent_of_their_mean_size": 15.4}, "HSE06 against r²SCAN+rVV10": {"on_each_member's_sign": {"agree": 5, "disagree": 0}, "on_each_pair's_order": {"agree": 10, "disagree": 0}, "mean_difference": -0.026, "mean_absolute_difference_as_percent_of_the_mean_size": 2.7, "mean_absolute_difference_in_changes_between_members_as_percent_of_their_mean_size": 11.5}}}, {"quantity": "the wurtzite phase's d33 with its plane clamped, in pm/V", "methods_and_checks": ["DFT, for one domain at 0 K, from structures that the learned potential PET-MAD proposed. Each functional has its own relaxations. This quantity wasn't checked against measurements in GaN."], "members": [{"member": "Mg", "r²SCAN+rVV10": 5.57, "r²SCAN": 5.17, "PBEsol": 5.71, "LDA": 5.83, "HSE06": 5.49}, {"member": "Ca", "r²SCAN+rVV10": 5.45, "r²SCAN": 5.11, "PBEsol": 5.62, "LDA": 5.7, "HSE06": 5.23}, {"member": "Zn", "r²SCAN+rVV10": 5.04, "r²SCAN": 4.64, "PBEsol": 5.19, "LDA": 5.3, "HSE06": 4.93}, {"member": "Be", "r²SCAN+rVV10": 6.0, "r²SCAN": 5.71, "PBEsol": 6.69, "LDA": 6.71, "HSE06": 6.21}, {"member": "Sr", "r²SCAN+rVV10": 3.65, "r²SCAN": 3.42, "PBEsol": 3.87, "LDA": 3.89, "HSE06": 3.58}], "agreement": {"margin": 0.05, "all methods": {"on_each_member's_sign": {"agree": 5, "disagree": 0}, "on_each_pair's_order": {"agree": 10, "disagree": 0}}, "r²SCAN against r²SCAN+rVV10": {"on_each_member's_sign": {"agree": 5, "disagree": 0}, "on_each_pair's_order": {"agree": 10, "disagree": 0}, "mean_difference": -0.332, "mean_absolute_difference_as_percent_of_the_mean_size": 6.5, "mean_absolute_difference_in_changes_between_members_as_percent_of_their_mean_size": 8.6}, "PBEsol against r²SCAN+rVV10": {"on_each_member's_sign": {"agree": 5, "disagree": 0}, "on_each_pair's_order": {"agree": 10, "disagree": 0}, "mean_difference": 0.274, "mean_absolute_difference_as_percent_of_the_mean_size": 5.3, "mean_absolute_difference_in_changes_between_members_as_percent_of_their_mean_size": 22.4}, "LDA against r²SCAN+rVV10": {"on_each_member's_sign": {"agree": 5, "disagree": 0}, "on_each_pair's_order": {"agree": 10, "disagree": 0}, "mean_difference": 0.344, "mean_absolute_difference_as_percent_of_the_mean_size": 6.7, "mean_absolute_difference_in_changes_between_members_as_percent_of_their_mean_size": 18.2}, "HSE06 against r²SCAN+rVV10": {"on_each_member's_sign": {"agree": 5, "disagree": 0}, "on_each_pair's_order": {"agree": 10, "disagree": 0}, "mean_difference": -0.054, "mean_absolute_difference_as_percent_of_the_mean_size": 2.7, "mean_absolute_difference_in_changes_between_members_as_percent_of_their_mean_size": 17.2}}}, {"quantity": "the wurtzite phase's thickness coupling kt², in %", "methods_and_checks": ["DFT, for one domain at 0 K, from structures that the learned potential PET-MAD proposed. Each functional has its own relaxations. This quantity wasn't checked against measurements in GaN."], "members": [{"member": "Mg", "r²SCAN+rVV10": 7.3, "r²SCAN": 6.3, "PBEsol": 6.8, "LDA": 7.7, "HSE06": 7.1}, {"member": "Ca", "r²SCAN+rVV10": 6.3, "r²SCAN": 5.5, "PBEsol": 5.9, "LDA": 6.6, "HSE06": 5.9}, {"member": "Zn", "r²SCAN+rVV10": 6.0, "r²SCAN": 5.1, "PBEsol": 5.7, "LDA": 6.5, "HSE06": 5.7}, {"member": "Be", "r²SCAN+rVV10": 8.1, "r²SCAN": 7.3, "PBEsol": 8.7, "LDA": 9.5, "HSE06": 8.5}, {"member": "Sr", "r²SCAN+rVV10": 2.9, "r²SCAN": 2.5, "PBEsol": 2.9, "LDA": 3.2, "HSE06": 2.9}], "agreement": {"margin": 0.15, "all methods": {"on_each_member's_sign": {"agree": 5, "disagree": 0}, "on_each_pair's_order": {"agree": 9, "disagree": 0, "too_close_to_tell": 1}}, "r²SCAN against r²SCAN+rVV10": {"on_each_member's_sign": {"agree": 5, "disagree": 0}, "on_each_pair's_order": {"agree": 10, "disagree": 0}, "mean_difference": -0.78, "mean_absolute_difference_as_percent_of_the_mean_size": 12.7, "mean_absolute_difference_in_changes_between_members_as_percent_of_their_mean_size": 11.1}, "PBEsol against r²SCAN+rVV10": {"on_each_member's_sign": {"agree": 5, "disagree": 0}, "on_each_pair's_order": {"agree": 10, "disagree": 0}, "mean_difference": -0.12, "mean_absolute_difference_as_percent_of_the_mean_size": 5.9, "mean_absolute_difference_in_changes_between_members_as_percent_of_their_mean_size": 22.2}, "LDA against r²SCAN+rVV10": {"on_each_member's_sign": {"agree": 5, "disagree": 0}, "on_each_pair's_order": {"agree": 9, "disagree": 0, "too_close_to_tell": 1}, "mean_difference": 0.58, "mean_absolute_difference_as_percent_of_the_mean_size": 9.5, "mean_absolute_difference_in_changes_between_members_as_percent_of_their_mean_size": 20.5}, "HSE06 against r²SCAN+rVV10": {"on_each_member's_sign": {"agree": 5, "disagree": 0}, "on_each_pair's_order": {"agree": 10, "disagree": 0}, "mean_difference": -0.1, "mean_absolute_difference_as_percent_of_the_mean_size": 4.2, "mean_absolute_difference_in_changes_between_members_as_percent_of_their_mean_size": 16.2}}}, {"quantity": "the wurtzite phase's C33, in GPa", "methods_and_checks": ["DFT, for one domain at 0 K, from structures that the learned potential PET-MAD proposed. Each functional has its own relaxations. Against measurements, the stiffness of stress-free cells in r²SCAN+rVV10 had errors of −2 to +5% (5 values) in GaN."], "members": [{"member": "Mg", "r²SCAN+rVV10": 275.0, "r²SCAN": 275.0, "PBEsol": 260.0, "LDA": 274.0, "HSE06": 273.0}, {"member": "Ca", "r²SCAN+rVV10": 251.0, "r²SCAN": 249.0, "PBEsol": 237.0, "LDA": 251.0, "HSE06": 250.0}, {"member": "Zn", "r²SCAN+rVV10": 292.0, "r²SCAN": 292.0, "PBEsol": 277.0, "LDA": 294.0, "HSE06": 289.0}, {"member": "Be", "r²SCAN+rVV10": 294.0, "r²SCAN": 291.0, "PBEsol": 274.0, "LDA": 292.0, "HSE06": 290.0}, {"member": "Sr", "r²SCAN+rVV10": 259.0, "r²SCAN": 255.0, "PBEsol": 244.0, "LDA": 261.0, "HSE06": 257.0}], "agreement": {"margin": 1.5, "all methods": {"on_each_member's_sign": {"agree": 5, "disagree": 0}, "on_each_pair's_order": {"agree": 9, "disagree": 1}}, "r²SCAN against r²SCAN+rVV10": {"on_each_member's_sign": {"agree": 5, "disagree": 0}, "on_each_pair's_order": {"agree": 9, "disagree": 0, "too_close_to_tell": 1}, "mean_difference": -1.8, "mean_absolute_difference_as_percent_of_the_mean_size": 0.7, "mean_absolute_difference_in_changes_between_members_as_percent_of_their_mean_size": 9.2}, "PBEsol against r²SCAN+rVV10": {"on_each_member's_sign": {"agree": 5, "disagree": 0}, "on_each_pair's_order": {"agree": 9, "disagree": 1}, "mean_difference": -15.8, "mean_absolute_difference_as_percent_of_the_mean_size": 5.8, "mean_absolute_difference_in_changes_between_members_as_percent_of_their_mean_size": 10.1}, "LDA against r²SCAN+rVV10": {"on_each_member's_sign": {"agree": 5, "disagree": 0}, "on_each_pair's_order": {"agree": 9, "disagree": 1}, "mean_difference": 0.2, "mean_absolute_difference_as_percent_of_the_mean_size": 0.5, "mean_absolute_difference_in_changes_between_members_as_percent_of_their_mean_size": 9.2}, "HSE06 against r²SCAN+rVV10": {"on_each_member's_sign": {"agree": 5, "disagree": 0}, "on_each_pair's_order": {"agree": 9, "disagree": 0, "too_close_to_tell": 1}, "mean_difference": -2.4, "mean_absolute_difference_as_percent_of_the_mean_size": 0.9, "mean_absolute_difference_in_changes_between_members_as_percent_of_their_mean_size": 5.9}}}]}